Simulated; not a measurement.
{"subject": "SiGe with N on 1.56% of the Si sites (3.7×10²⁰ cm⁻³)", "series": ["Dopants on 1.56% of the Si sites of SiGe (3.7×10²⁰ cm⁻³)", "N on Si in SiGe"], "host": {"name": "SiGe", "space_group": "F-43m", "conventional_vectors_ang": {"a": [5.547, 0.0, 0.0], "b": [0.0, 5.547, 0.0], "c": [0.0, 0.0, 5.547]}, "about": "Its lattice was relaxed beforehand in our DFT code, with r²SCAN. It's an ordered model of an alloy whose real crystals are usually disordered.", "conduction_edge_at": "0.83 of the way from Γ to X", "valence_edge_at": "Γ"}, "cell": {"about": "One neutral dopant in a periodic cell with the undoped lattice, so the dopants form an ordered array, all of them substitutional, with no pairs, clusters or compensating defects. It doesn't show whether so much can be dissolved, or how much of it would be active in a real sample. In particular, one neutral dopant can't form a negative DX centre by taking another's electron.", "formula": "Ge64Si63N", "nearest_dopants_apart_ang": 15.7, "vectors_ang": [[0.0, 11.094, 11.094], [11.094, 0.0, 11.094], [11.094, 11.094, 0.0]]}, "structure": {"method": "r²SCAN in VASP 6.6.1 (our patched build), on a k-mesh of 3×3×3, through Γ, with our own optimiser. PBEsol first relaxed 6 starts with no symmetry in a cell of 64 atoms: the dopant on its site, with its neighbours moved out or in, with a bond broken in either of two ways, and shaken. r²SCAN then relaxed the lowest few there, each with the symmetry that it nearly had, and the best once more with no symmetry and a bond stretched. The lowest, and up to three others that might be lower at this concentration, were then relaxed in this cell. A form with less symmetry is taken only if it's lower by about 0.03 eV. In r²SCAN, a dopant whose valence differs from the replaced atom's began with a moment, and unless one is given lost it, or was lower without it. A hybrid's own relaxation, which wasn't run, might trap a carrier that this leaves free.", "site": "Si site, beside 4 Ge", "point_group": "-43m", "keeps_the_site's_symmetry": true, "dopant's_move_ang": 0.0, "bonds_ang": ["Ge 2.142", "Ge 2.142", "Ge 2.142", "Ge 2.142"], "the_replaced_atom's_bonds_ang": ["Ge 2.402", "Ge 2.402", "Ge 2.402", "Ge 2.402"], "atoms_near_the_dopant_ang": ["N 0.000 0.000 0.000", "Ge 1.236 -1.236 1.236", "Ge 1.236 1.236 -1.236", "Ge -1.236 -1.236 -1.236", "Ge -1.236 1.237 1.237", "Si 2.721 2.721 0.010", "Si -2.721 -2.721 0.010", "Si 2.721 0.010 2.721", "Si -0.010 -2.721 2.721", "Si -2.721 0.010 -2.721", "Si -0.010 2.721 -2.721", "Si 0.010 2.721 2.721", "Si -2.721 -0.010 2.721", "Si -2.721 2.721 -0.010", "Si 0.010 -2.721 -2.721", "Si 2.721 -0.010 -2.721", "Si 2.721 -2.721 -0.010"]}, "lattice_strain": {"method": "r²SCAN in VASP 6.6.1 (our patched build): the doped cell's stress, less the undoped cell's and corrected for the plane waves' cutoff and the forces left on its atoms, over the host's stiffness. This is the strain that would free the cell, to first order, averaged over the dopant's orientations. It includes the free carriers' own effect. The bands below are at the undoped lattice, and the gap's further change is the undoped host's under this strain, in r²SCAN.", "known_error": "Against measured lattices, for 17 dopants in Si, Ge, diamond, GaAs, GaSb and two oxides, the median error in the strain over the dopants' density was 0.25 Å³, or 9%, with every sign right, which passed our check. In those oxides, Nb's in SrTiO₃ was 1% too large, and Sn's in In₂O₃ 37% too small. It has no layered host.", "mean_linear_strain_percent": -0.233, "linear_strain_over_the_dopants'_density_ang3": -6.35, "gap's_further_change_eV": -0.011}, "bands": {"method": "Each method is a self-consistent run in VASP 6.6.1 (our patched build) on the structure above, with a Gaussian smearing of 0.08 eV and no spin–orbit coupling. Our own script unfolds its orbitals by projecting them on the host's Bloch states. A doped cell's band edge is where most of the weight of the host's edge state has gone, so the dopant's own states may lie in the gap beyond it. Where the dopant splits degenerate states, an edge or valley is the mean of those that fold onto one k-point of the cell. Changes are from the same cell with no dopant, and an edge's own shift is against the mean potential at the cores of the host's atoms beyond the dopant's neighbours. A share on an atom is that of the weight within all the atoms' spheres. Carriers count as free where over half of their orbital (or 35%, if that gives a whole number of them) lies on the host's few states nearest the edge, or nearly all on its nearest dozen, and the edge itself holds some. Two filled orbitals that share one such state evenly count as one. The plane waves reach 430 eV, with the PAW files Ge_GW, N_GW and Si_GW. The array folds host states near the conduction edge onto each other, and the dopant's self-consistent potential mixes them. The scattering potential is the root-mean-square matrix element between those that first become nearly level, about 0.04 eV from the edge and 0.57 Å⁻¹ apart, times the cell's volume. Where a second band is nearly level at the same wavevector, the mean includes the element with it too, which may be zero by symmetry. In the Born approximation the rate of scattering between them goes as its square. It isn't a mobility, and says nothing of scattering between other states. It's left out where the dopant mixes them strongly with further levels. Levels are from the doped cell's valence edge, and their ranges are over the k-points that were run. The dopant's own are the states with over a quarter of their weight on it, within the energies that were looked at.", "known_error": "Which of a dopant's carriers are bound, and its own levels, weren't checked against measurements, and one dopant in a cell can't be a mixture of charge states. Mo on 6.25% of In₂O₃'s In sites has no free electrons here in HSE06, though measured Mo-doped films have 2 to 5×10²⁰ cm⁻³. In our tests on F in ZnO and Al in Si, a cutoff of 620 eV with finer grids moved the meta-GGAs' change of gap, Fermi level and mass by at most 1%. For Al in 54 atoms of Si, a finer k-mesh moved HSE06's by 3%, 1% and under 1%. The array's shape matters. For 147 dopants in two shapes of cell, scaled to one concentration, r²SCAN's change of gap differed by a median of 0.012 eV (28% of it), and for one in ten by over 0.04 eV, or more than its own size.", "r²SCAN, a meta-GGA": {"k_mesh": "3×3×3, through Γ", "spin": "It was started with a moment, and lost it.", "outcome": "It gives no free carriers to the host's bands. The Fermi level lies in a partly filled band of the dopant's own making.", "undoped_gap_eV": 0.773, "gap_change_eV": 0.052, "conduction_edge": {"shift_eV": 0.028, "weight_kept_percent": 84, "on_the_dopant_percent": 1.4, "split_between": [{"shift_eV": -0.424, "weight_percent": 7}, {"shift_eV": 0.028, "weight_percent": 84}, {"shift_eV": 0.138, "weight_percent": 8}]}, "valence_edge": {"shift_eV": -0.025, "weight_kept_percent": 96, "on_the_dopant_percent": 0.9}, "next_valleys": [{"band": "conduction", "at": "L", "from_the_edge_when_undoped_eV": 0.421, "change_eV": -0.031}], "conduction_band_at_the_level_that_one_electron_for_each_dopant_would_reach": {"slope_over_the_undoped_band's": 0.95, "at_each_pair_of_k_points": [0.96, 0.95], "with_only_the_seven_nearest_put_down_to_the_array": 0.94, "with_the_array's_own_slowing": 0.94, "weight_kept_percent": 92, "on_the_dopant_percent": 1.3, "mostly_in_its_shell": "p", "on_the_replaced_atom_when_undoped_percent": 0.7}, "scattering_potential_for_electrons_eV_ang3": 160.0, "impurity_bands_in_the_gap": [{"mean_eV": 0.39, "range_eV": [0.0, 0.54], "filled_percent": 50, "on_the_dopant_percent": 13, "on_its_neighbours_percent": 34, "can_hold_electrons": 2}], "energies_looked_at_eV": [-1.0, 2.6]}, "TASK, a meta-GGA made for band gaps": {"k_mesh": "3×3×3, through Γ", "spin": "It was started with a moment, and lost it.", "outcome": "It gives no free carriers to the host's bands. The Fermi level lies in a partly filled band of the dopant's own making.", "undoped_gap_eV": 1.106, "gap_change_eV": 0.041, "conduction_edge": {"shift_eV": 0.014, "weight_kept_percent": 79, "on_the_dopant_percent": 2.0, "split_between": [{"shift_eV": 0.014, "weight_percent": 79}, {"shift_eV": 0.122, "weight_percent": 14}]}, "valence_edge": {"shift_eV": -0.027, "weight_kept_percent": 97, "on_the_dopant_percent": 0.9}, "next_valleys": [{"band": "conduction", "at": "L", "from_the_edge_when_undoped_eV": 0.541, "change_eV": 0.026}], "conduction_band_at_the_level_that_one_electron_for_each_dopant_would_reach": {"slope_over_the_undoped_band's": 0.93, "at_each_pair_of_k_points": [0.94, 0.93], "with_only_the_seven_nearest_put_down_to_the_array": 0.93, "with_the_array's_own_slowing": 0.94, "weight_kept_percent": 87, "on_the_dopant_percent": 2.2, "mostly_in_its_shell": "p", "on_the_replaced_atom_when_undoped_percent": 0.7}, "scattering_potential_for_electrons_eV_ang3": 160.0, "impurity_bands_in_the_gap": [{"mean_eV": 0.57, "range_eV": [0.08, 0.74], "filled_percent": 50, "on_the_dopant_percent": 14, "on_its_neighbours_percent": 38, "can_hold_electrons": 2}], "energies_looked_at_eV": [-1.1, 2.9]}, "LAK, a meta-GGA made for gaps and bonding": {"k_mesh": "3×3×3, through Γ", "spin": "It was started with a moment, and lost it.", "outcome": "It gives no free carriers to the host's bands. The Fermi level lies in a partly filled band of the dopant's own making.", "undoped_gap_eV": 1.111, "gap_change_eV": 0.044, "conduction_edge": {"shift_eV": 0.02, "weight_kept_percent": 83, "on_the_dopant_percent": 1.6, "split_between": [{"shift_eV": 0.02, "weight_percent": 83}, {"shift_eV": 0.118, "weight_percent": 11}]}, "valence_edge": {"shift_eV": -0.024, "weight_kept_percent": 97, "on_the_dopant_percent": 0.8}, "next_valleys": [{"band": "conduction", "at": "L", "from_the_edge_when_undoped_eV": 0.451, "change_eV": null}], "conduction_band_at_the_level_that_one_electron_for_each_dopant_would_reach": {"slope_over_the_undoped_band's": 0.95, "at_each_pair_of_k_points": [0.95, 0.94], "with_only_the_seven_nearest_put_down_to_the_array": 0.94, "with_the_array's_own_slowing": 0.94, "weight_kept_percent": 90, "on_the_dopant_percent": 1.7, "mostly_in_its_shell": "p", "on_the_replaced_atom_when_undoped_percent": 0.7}, "scattering_potential_for_electrons_eV_ang3": 140.0, "impurity_bands_in_the_gap": [{"mean_eV": 0.62, "range_eV": [0.15, 0.77], "filled_percent": 50, "on_the_dopant_percent": 13, "on_its_neighbours_percent": 38, "can_hold_electrons": 2}], "energies_looked_at_eV": [-1.0, 2.9]}, "no_result": {"HSE06": "It wasn't run in this cell."}, "agreement": "The methods agree on the number of free carriers. At the undoped lattice the gap widens in r²SCAN, TASK and LAK."}, "run_times": ["PBEsol relaxation of a doped cell in VASP, 6 runs (64 atoms): 176 to 646 s each on 8 vCPUs (AMD EPYC, Intel Xeon).", "r²SCAN relaxation of a doped cell in VASP (64 atoms): 623 s on 16 vCPUs (AMD EPYC).", "r²SCAN relaxation of a doped cell in VASP, 4 runs (64 to 128 atoms): 657 to 2,991 s each on 32 vCPUs (AMD EPYC).", "r²SCAN bands of the doped cell in VASP, 2 runs (128 atoms): 2,076 to 2,328 s each on 32 vCPUs (AMD EPYC, Intel Xeon).", "r²SCAN bands of the undoped cell in VASP (128 atoms): 1,300 s on 32 vCPUs (AMD EPYC).", "TASK bands of the doped cell in VASP (128 atoms): 3,104 s on 32 vCPUs (AMD EPYC).", "TASK bands of the undoped cell in VASP (128 atoms): 1,089 s on 32 vCPUs (AMD EPYC).", "LAK bands of the doped cell in VASP (128 atoms): 4,098 s on 32 vCPUs (AMD EPYC).", "LAK bands of the undoped cell in VASP (128 atoms): 786 s on 32 vCPUs (Intel Xeon).", "r²SCAN stress of the doped cell in VASP (128 atoms): 2,868 s on 32 vCPUs (Intel Xeon).", "r²SCAN stress of the undoped cell in VASP (128 atoms): 1,525 s on 32 vCPUs (AMD EPYC)."]}